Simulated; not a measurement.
{"formula": "Cd3(AsO4)2", "space_group": "P2_1/c", "property": "point defect", "of": {"defect": "Cd vacancy", "site": ["Cd", "4e", 0.0513, 0.1165, 0.1557]}, "method": {"name": "r²SCAN supercell at one k-point, searched from several starting structures in PBEsol, corrected for its size, and set against HSE06's band edges", "program": "VASP 6.6.1, with our DFT code for the band edges and the permittivity, and pydefect 0.10.1 for the correction"}, "notes": ["Only the nearest neighbours are listed, so longer bonds may be left out.", "The remaining notes are on the crystal's structure and ground state.", "The gap of an oxide of Zn, Cd, In or tetravalent Sn in r²SCAN is often half the real one."], "caution": "Some of these results are doubtful; see the notes after them.", "values": {"stable_charges": null, "transition_levels": null, "formation_energy_with_fermi_level_at_valence_band_top_eV": null, "formation_energy_with_fermi_level_in_mid_gap_eV": null}, "structure": {"cell": {"a": 9.283, "b": 12.048, "c": 6.634, "beta": 98.36}, "sites": [["Cd", "4e", 0.0513, 0.1165, 0.1557], ["Cd", "4e", 0.2817, 0.0809, 0.666], ["Cd", "4e", 0.356, 0.692, 0.6305], ["As", "4e", 0.082, 0.6366, 0.8922], ["As", "4e", 0.3931, 0.0877, 0.187], ["O", "4e", 0.0764, 0.2043, 0.5972], ["O", "4e", 0.0787, 0.5669, 0.6697], ["O", "4e", 0.1204, 0.5624, 0.1089], ["O", "4e", 0.2115, 0.7345, 0.8759], ["O", "4e", 0.2644, 0.0761, 0.9812], ["O", "4e", 0.2921, 0.1341, 0.3617], ["O", "4e", 0.47, 0.5383, 0.7518], ["O", "4e", 0.477, 0.6813, 0.3457]], "relaxed_in": "r²SCAN", "starting_structure": "a measured one from the Crystallography Open Database"}, "ground_state": {"method": "r²SCAN", "program": "our DFT code", "energy_above_hull_meV_per_atom": 0, "magnetic_order": "none"}, "notes_on_the_results": {"notes": ["Charges from +2 to −2 were calculated, in a supercell of 104 atoms whose images lie 10.6 Å apart. There, at one mean-value k-point, away from Γ, VASP relaxed 44 defect structures with PBEsol, and then, with r²SCAN, the best at each charge that the defect held. A relaxation stops, often at its first step in the second functional, once it is predicted to gain under 4 meV more in the first or 8 meV in the second, and that gain is counted. One that runs out of steps may have up to 50 meV left. The size correction (after Kumagai and Oba) uses a static permittivity of 10.3 to 11.6 by axis. Of three sites it is on the one that is lowest at a charge of −2, by 0.23 and 0.54 eV in PBEsol. Its other charges were started only there, and on another site its levels may differ.", "The band edges are HSE06's, by our DFT code, 3.5 eV apart. Aligned by the mean electrostatic potential, HSE06's valence-band top lies 0.76 eV below r²SCAN's, and its conduction-band bottom 0.39 eV above r²SCAN's, whose gap is 2.36 eV with the supercell's settings. Unless it is said below, a deep level stays put while those edges move, so its depth changes by that edge's shift.", "The defect's levels aren't settled, since at a charge of +2 the whole cell rearranged. Started from the same rearrangement, the perfect supercell gains nothing that matters in PBEsol, so the rearrangement is the defect's own, and reaches too far for this cell.", "The study goes on without counting those runs of the defect, so none of the numbers below is settled. As the Fermi level rises through the gap, the defect's charge goes from +2 to 0, then −1, then −2. (+2/0) lies 0.89 eV above the valence-band top and 2.61 eV below the conduction-band bottom. It takes more than one electron at once, and there the charge +1 lies at most 0.89 eV higher (which is what a free hole adds to the charge of 0), so the size of any negative U isn't known. (0/−1) isn't settled: it comes out 1.16 eV above the valence-band top and 2.34 eV below the conduction-band bottom, but would move towards the trapped hole's level by as much as that one is too deep. The crossing (0/−2) doesn't depend on that, and lies 1.33 eV above the valence-band top. (−1/−2) lies 1.50 eV above the valence-band top and 2.00 eV below the conduction-band bottom: its hole traps itself on a single O (one with 1 As and 2 Cd neighbours). That comes from the closed shell's own orbital, counted from the band edge, which avoids the self-interaction that spreads such a carrier. This level moves with that edge, so HSE06's shift is no part of its depth.", "At a charge of −2, its 6 nearest O (at first 2.21 to 2.48 Å away) move by 0.1 to 0.5 Å outwards. At a charge of 0, one O atom nearby moves 1.4 Å, and then has 1 O at 1.49 Å, while one other O atom moves 0.7 Å towards the site. At a charge of +2, one O atom nearby moves 2.7 Å, into the empty site, and then has 2 O at 1.41 to 1.58 Å, while one other O atom moves 2.2 Å towards the site. At a charge of −1 the defect has the trapped hole. 69% of its orbital is on one O, with 22% on another O nearby. The first O's bond to As, of 1.69 Å, lengthens by 0.04 Å, and its 2 bonds to Cd, of 2.29 to 2.47 Å, lengthen by between 0.22 and 0.36 Å. The O moves 0.19 Å relative to those neighbours.", "Formation energy, not settled: 3.47 eV with the Fermi level in mid-gap (2.53 eV at the valence-band top and −0.03 eV at the conduction-band bottom), under the conditions of growth that favour the defect most, with a chemical potential, counted from the element at 0 K, of −1.78 eV for Cd, in equilibrium with O₂ gas at 1000 K and 1 bar and solid Cd₂As₂O₇ (structure by analogy). Under the conditions that favour it least, it costs 1.12 eV more. Where the energy is below zero, the defect would form until it had moved the Fermi level.", "At a charge of −1 the defect can capture an electron from the conduction-band bottom, which frees 2.00 eV. Its luminescence isn't settled, since its levels aren't, so these numbers are only for information. The atoms then move, by 5.6 amu^½ Å in mass-weighted distance, and give 1.29 eV to phonons, so the emission peaks at 0.71 eV. Of that relaxation, 0.35 eV is the correction for the cell's size, mostly for the ions' polarisation beyond it. The motion and its forces are only those within the cell. By the forces that set off that motion, the phonons' mean energy is 52 meV, and so the Huang–Rhys factor is 25. That makes the band 0.61 eV wide at half its height in the cold, and 0.70 eV at 300 K. The two states' parabolas cross 0.10 eV up, which is the classical barrier to capture without light. Any error in HSE06's gap passes into these energies.", "At a charge of +2, +1 and 0 at least one starting structure didn't settle, or rearranged the whole cell, and is left out. At a charge of 0 or above, the vacancy's holes can bond the anions around it in many ways. So further starting structures brought those anions together, or moved one towards the empty site. The most promising new structures, if any, were also relaxed in r²SCAN, and count where it finds them clearly lower. A still lower one isn't ruled out.", "These further numbers aren't settled. Another state at a charge of +2 isn't counted, since the whole cell rearranged. If it is counted, then by r²SCAN's own states, at +2, 0, −1 and −2, without the trapped one, (+2/−2) lies 1.41 eV above the valence-band top."], "on_the_method": {"known_error": "This sort of defect wasn't checked systematically, but donors' levels deeper than 0.1 eV were 0.4 eV from measured ones on average, and anion vacancies' 0.6 eV; formation energies were 0.5 eV off for Schottky and Frenkel pairs, nearly all in halides, and a like calculation of neutral oxygen vacancies was 0.8 eV off."}}, "run_times": {"this_property": ["Our DFT code, r²SCAN single point (52 atoms, 12 k-points): 28 s on 4 vCPUs (AMD EPYC).", "Our DFT code, HSE06 single point with band energies (52 atoms, 12 k-points, bands at 1 k-point): 5.1 min on 32 vCPUs (AMD EPYC).", "Our DFT code, r²SCAN single point with band energies (52 atoms, 45 k-points, bands at 4 k-points): 31 s on 16 vCPUs (AMD EPYC).", "Our DFT code, r²SCAN DFPT Γ-point phonons, permittivity and Born charges with their ground state (52 atoms, 24 k-points, further k-points of its own for the field's response): 10 min on 16 vCPUs (AMD EPYC).", "pydefect, finite-size charge corrections, 39 runs: 2 to 5 s each on 4 vCPUs, summing to 1.8 min.", "Its runs, timed or not, include those on the perfect crystal, and any on an element, but not those behind its hull of competing phases."]}}